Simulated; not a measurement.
{"formula": "InUBr5", "space_group": "C2/c", "property": "effective masses", "method": {"name": "r²SCAN+U without spin–orbit coupling or phonons, as the bare bands' conductivity masses, averaged over each edge's carriers at 300 K", "program": "The DFT code and BoltzTraP2 26.3.1", "known_error": "We have no test on magnets or on bands as narrow as its electrons', whose masses depend strongly on the functional and the U, and whose real carriers often hop as small polarons."}, "notes": ["A carrier's mass is the harmonic mean over directions.", "The distance to the next band is the least at one k-point, among the states within 0.1 eV of the edge.", "The moments are held in their order, which a real crystal may have lost at 300 K. Another order, even of nearly the same energy, can halve or double a heavy mass.", "Values are capped at 50 mₑ. A heavier mass is only rough, and the interpolation's noise can make it far too light.", "These masses can depend strongly on the U, and with the same U two codes differed by a quarter in one of our tests. Real carriers in such a crystal may hop as small polarons, which are left out.", "In reality an actinide's 5f bands are much changed by spin–orbit coupling and by correlation, which are left out, so the figures for any edge that is made of them are only a rough guide.", "Coordinates of k are in the reciprocal axes of the conventional cell.", "The remaining notes are on the crystal's structure and ground state.", "The ground state's moments on uranium are the spins alone, without the orbital moments that spin–orbit coupling brings. The real moments on uranium, and their order, may be quite different, or they may vanish.", "In our tests on UO₂, CeO₂ and CeF₃, the gap in r²SCAN+U was about 1 to 3 eV too narrow (against the measured gaps in Chen and Kaltsoyannis, J. Phys. Chem. C 126, 11426, 2022; Lukens et al., Chemical Science, 2023; and Itoh et al., Journal of Luminescence, 2009).", "With spin–orbit coupling a gap in r²SCAN+U is usually too narrow, so it needn't be nearer the real one than the gap without.", "r²SCAN+U can choose the wrong magnetic order, or give one to a crystal that really has none."], "caution": "The crystal's structure or ground state is in some doubt; see the notes after the results.", "structure": {"cell": {"a": 12.489, "b": 8.604, "c": 11.266, "beta": 113.59}, "sites": [["In", "4e", 0, 0.4765, 0.25], ["U", "4a", 0, 0, 0], ["Br", "4e", 0, 0.0827, 0.25], ["Br", "8f", 0.0882, 0.295, 1.0019], ["Br", "8f", 0.2196, 0.1169, 0.6261]], "relaxed_in": "r²SCAN+U (U = 1 eV on uranium)", "starting_structure": "a calculated one from the Alexandria database"}, "values": {"electron_mass_mₑ": "over 50", "electron_masses_by_direction_mₑ": {"along a": 43, "along b": "over 50", "normal to the ab plane": "over 50"}, "electron_density_of_states_mass_mₑ": 19, "effective_density_of_conduction_states_at_300_K_per_cm3": 2e+21, "conduction_bottom_at": "zone-boundary point k = (1, 0, −0.5)", "distance_to_the_next_conduction_band_of_its_spin_eV": 0.22, "hole_mass_mₑ": 2.2, "hole_masses_by_direction_mₑ": {"along b": 1.5, "at 5° from [101]": 1.7, "at 12° from [10−1]": 7.3}, "hole_density_of_states_mass_mₑ": 2.6, "effective_density_of_valence_states_at_300_K_per_cm3": 1.1e+20, "valence_top_at": "zone-boundary point k = (1, 0, 0)", "distance_to_the_next_valence_band_of_its_spin_eV": 0.15}, "ground_state": {"method": "r²SCAN+U", "program": "dft", "energy_above_hull_meV_per_atom": 102, "magnetic_order": "antiferromagnetic", "kind_of_order_is_decided_in_this_method": false}, "notes_on_the_results": {"notes": ["The conduction band comes within 0.02 eV of its bottom at the zone-boundary point k = (1, 0, 0) too.", "Electrons, whose edge lies at the zone-boundary point k = (1, 0, −0.5): 43.3 mₑ along a, 89 along b and 1600 normal to the ab plane, with a harmonic mean of 86. Their band comes within 0.02 eV of that edge at the zone-boundary point k = (1, 0, 0), where the gap counts as direct. Their density-of-states mass, with all bands and valleys, is 18.7 mₑ. At the edge's own wavevector, the next band of its spin lies 0.27 eV higher. Among the states within 0.1 eV of the edge, that vertical distance falls to about 0.22 eV.", "The remaining notes are on the crystal's structure and ground state.", "The magnetic order is undecided, since the lowest states are too close to rank with confidence.", "The gap depends on the order: in r²SCAN+U and on the same k-points, another state, with a net moment of 2.0 μB per formula unit, has a gap that is 0.12 eV narrower."]}, "run_times": {"this_property": ["r²SCAN+U single point with band energies, 5 runs (14 atoms, 75 k-points, spin-polarised): from 2.3 min (bands at 62 k-points) to 6.0 min (bands at 320 k-points) on 16 vCPUs (Intel Xeon), summing to 20 min.", "BoltzTraP2, band interpolation and Boltzmann transport (14 atoms, 14 bands, 473 irreducible k-points): 7 s on 4 vCPUs (AMD EPYC).", "Together these used 5.3 vCPU-hours."]}}